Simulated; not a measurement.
{"material": "amorphous SrO on Si", "family": "amorphous insulators on silicon, germanium and other cubic channels", "design": {"channel": "Si", "host": "Sr", "guest": null, "share": 0.1, "nitrogen": 0}, "what": "one periodic stack of amorphous SrO and Si(001), with two interfaces", "formula": "Sr55O71Si88", "method": "A stack is periodic, with two abrupt interfaces on Si(001), and has no native oxide, interlayer, hydrogen or fixed charge. The insulator has just enough extra anions to take the electrons of the faces' cut bonds. The insulator was melted and quenched between the faces by the learned potential PET-MAD, with every mass set to 25 u, under restraints that keep the channel whole, its back bonds free of anions, the anions apart and the film unpolarised. Then r²SCAN relaxed it for up to about eight steps at one k-point, with the channel's inner planes held, and lined up the two sides by the potentials at their atoms. The insulator's edges are medians over 6 cells of the glass alone, which PET-MAD quenched and r²SCAN relaxed. They are from PBE0 with 1/ε∞ of exact exchange, in one snapshot of PET-MAD's zero-point and 300 K vibrations. The channel's edges are HSE06's at r²SCAN's lattice, with the valence edge raised as spin–orbit coupling raises r²SCAN's. The code is our DFT code, but for the channel's lattice and spin–orbit shift and the glass's ε∞, which are VASP's.", "check_against_measurements": {"summary": "This method failed its check, against internal photoemission from one group on 12 channels and photoemission from seven groups on silicon. Between channels, a change in the insulator's conduction edge over the channel's valence edge was 0.68 eV off (root mean square), where 0.5 was allowed and predicting no change gives 0.70. A change of insulator was 0.69 eV off for electrons, against 0.64, and 0.87 for holes, against 0.92. Without silica, both were about twice as far off as predicting no change. Against internal photoemission, the conduction edges of insulators other than silica lay 0.5 eV too low on silicon, on average, and 0.5 eV too high on germanium. Barriers for holes were 0.7 eV too high on average, and Al₂O₃'s and HfO₂'s on silicon 0.9 to 2.3 eV too high. Nine of the alloy channels weren't compared, SiGe among them. The channel's gap, which the barrier for electrons subtracts, is unchecked, as are the density, the permittivity and the bonds.", "properties": {}}, "caveats": ["The potential feels no long-range field, and it sets where the ions near the interface end up, and so the interface's dipole. Melting eight pairs again in r²SCAN moved their mean barriers by up to 0.7 eV, and the standard errors leave that out.", "A stack has a gap if r²SCAN gives it over 0.3 eV at its one k-point. The others are averaged in, and the mean is unsound if they are the majority.", "By our own rule, a cell is partly crystallised if its cations' strongest Bragg peak is over half a perfect crystal's. Glassy ones have 0.15 to 0.4 of it, and some lie between.", "The hybrid's gaps of these glasses can miss those of real films by about 2 eV either way. Silica's is 9.9 eV against a measured 8.9 (Afanas'ev and Stesmans, 2000)."], "this_stack": {"electron_barrier_ev": 0.997, "hole_barrier_ev": 2.011, "r2scan_gap_at_one_k_point_ev": 1.24}, "mean_of_all_stacks": {"electron_barrier_ev": 0.735, "hole_barrier_ev": 2.273, "percent_with_a_gap": 80.0}, "partly_crystallised": false, "strongest_bragg_peak_of_the_cations": 0.314, "mean_atom_of_the_channel_faces": {"bonds_to_insulator_anions": 2.0, "bonds_to_insulator_cations": 0.0, "bonds_along_the_face": 0.0, "share_with_under_four_bonds": 0.0}, "largest_force_left_ev_angstrom": 0.089, "quench_ps": 13.8, "structure_from_learned_potential": {"lattice_angstrom": [[10.88, 0.0, 0.0], [0.0, 10.88, 0.0], [0.0, 0.0, 36.74]], "sites_fractional": [["Si", 0.0251, 0.0266, 0.3696], ["Si", 0.2319, 0.2436, 0.3686], ["Si", 0.0209, 0.514, 0.3675], ["Si", 0.2282, 0.7383, 0.3693], ["Si", 0.5209, 0.0187, 0.3734], ["Si", 0.7394, 0.2292, 0.3696], ["Si", 0.5276, 0.5194, 0.3744], ["Si", 0.7345, 0.7307, 0.3716], ["Si", 0.1276, 0.3776, 0.3299], ["Si", 0.3783, 0.1272, 0.336], ["Si", 0.1256, 0.8802, 0.3329], ["Si", 0.3803, 0.6257, 0.3361], ["Si", 0.6295, 0.3785, 0.3355], ["Si", 0.8775, 0.1235, 0.332], ["Si", 0.6245, 0.874, 0.335], ["Si", 0.8734, 0.624, 0.3337], ["Si", 0.9992, 0.2512, 0.2951], ["Si", 0.2549, 0.0034, 0.2968], ["Si", 0.9987, 0.7519, 0.2966], ["Si", 0.2565, 0.5042, 0.296], ["Si", 0.5015, 0.2529, 0.2978], ["Si", 0.7499, 0.9967, 0.2964], ["Si", 0.4995, 0.7515, 0.2972], ["Si", 0.7509, 0.4993, 0.2964], ["Si", 0.125, 0.125, 0.2591], ["Si", 0.375, 0.375, 0.2591], ["Si", 0.125, 0.625, 0.2591], ["Si", 0.375, 0.875, 0.2591], ["Si", 0.625, 0.125, 0.2591], ["Si", 0.875, 0.375, 0.2591], ["Si", 0.625, 0.625, 0.2591], ["Si", 0.875, 0.875, 0.2591], ["Si", 0.0, 0.0, 0.2221], ["Si", 0.25, 0.25, 0.2221], ["Si", 0.0, 0.5, 0.2221], ["Si", 0.25, 0.75, 0.2221], ["Si", 0.5, 0.0, 0.2221], ["Si", 0.75, 0.25, 0.2221], ["Si", 0.5, 0.5, 0.2221], ["Si", 0.75, 0.75, 0.2221], ["Si", 0.125, 0.375, 0.1851], ["Si", 0.375, 0.125, 0.1851], ["Si", 0.125, 0.875, 0.1851], ["Si", 0.375, 0.625, 0.1851], ["Si", 0.625, 0.375, 0.1851], ["Si", 0.875, 0.125, 0.1851], ["Si", 0.625, 0.875, 0.1851], ["Si", 0.875, 0.625, 0.1851], ["Si", 0.0, 0.25, 0.1481], ["Si", 0.25, 0.0, 0.1481], ["Si", 0.0, 0.75, 0.1481], ["Si", 0.25, 0.5, 0.1481], ["Si", 0.5, 0.25, 0.1481], ["Si", 0.75, 0.0, 0.1481], ["Si", 0.5, 0.75, 0.1481], ["Si", 0.75, 0.5, 0.1481], ["Si", 0.125, 0.125, 0.111], ["Si", 0.375, 0.375, 0.111], ["Si", 0.125, 0.625, 0.111], ["Si", 0.375, 0.875, 0.111], ["Si", 0.625, 0.125, 0.111], ["Si", 0.875, 0.375, 0.111], ["Si", 0.625, 0.625, 0.111], ["Si", 0.875, 0.875, 0.111], ["Si", 0.9997, 0.0001, 0.0742], ["Si", 0.252, 0.249, 0.0737], ["Si", 0.9971, 0.5034, 0.073], ["Si", 0.2513, 0.7494, 0.0729], ["Si", 0.5028, 0.9979, 0.0726], ["Si", 0.7482, 0.2518, 0.0729], ["Si", 0.5006, 0.5019, 0.0737], ["Si", 0.7512, 0.7485, 0.0743], ["Si", 0.1242, 0.377, 0.0375], ["Si", 0.3803, 0.1255, 0.0353], ["Si", 0.1232, 0.8742, 0.0365], ["Si", 0.3818, 0.6295, 0.035], ["Si", 0.6276, 0.3825, 0.0354], ["Si", 0.8717, 0.122, 0.0368], ["Si", 0.6309, 0.8706, 0.0359], ["Si", 0.8715, 0.6282, 0.0348], ["Si", 0.0158, 0.2308, 0.0021], ["Si", 0.2303, 0.019, 0.0006], ["Si", 0.9779, 0.7732, 0.9983], ["Si", 0.2705, 0.482, 0.0015], ["Si", 0.4845, 0.2769, 0.9991], ["Si", 0.7698, 0.9782, 0.9984], ["Si", 0.5294, 0.7338, 0.9959], ["Si", 0.7322, 0.5225, 0.9954], ["Sr", 0.1353, 0.4004, 0.5168], ["O", 0.1337, 0.3851, 0.8927], ["Sr", 0.7011, 0.9533, 0.8422], ["O", 0.5102, 0.9407, 0.8783], ["Sr", 0.2525, 0.4588, 0.5983], ["O", 0.2624, 0.9503, 0.5818], ["O", 0.0078, 0.6525, 0.4871], ["Sr", 0.1997, 0.6001, 0.8571], ["O", 0.3977, 0.8212, 0.7214], ["O", 0.49, 0.177, 0.7074], ["O", 0.982, 0.9906, 0.4104], ["O", 0.6183, 0.7364, 0.8169], ["Sr", 0.4435, 0.8683, 0.7879], ["Sr", 0.0151, 0.4925, 0.9422], ["Sr", 0.792, 0.5051, 0.7086], ["Sr", 0.0645, 0.4179, 0.767], ["Sr", 0.1141, 0.7159, 0.7739], ["O", 0.7067, 0.0349, 0.963], ["Sr", 0.5911, 0.8112, 0.6873], ["O", 0.9859, 0.6021, 0.7302], ["O", 0.5271, 0.264, 0.5176], ["O", 0.5325, 0.2468, 0.9585], ["Sr", 0.4818, 0.5542, 0.8221], ["O", 0.118, 0.631, 0.3768], ["O", 0.6267, 0.6247, 0.9828], ["Sr", 0.6598, 0.2706, 0.5735], ["O", 0.4965, 0.973, 0.4146], ["Sr", 0.4889, 0.0281, 0.9387], ["O", 0.2838, 0.0453, 0.8052], ["O", 0.8795, 0.5325, 0.6505], ["O", 0.2277, 0.528, 0.9616], ["Sr", 0.3081, 0.3178, 0.6806], ["Sr", 0.8438, 0.7005, 0.8185], ["Sr", 0.249, 0.9295, 0.687], ["Sr", 0.9584, 0.178, 0.6801], ["O", 0.0327, 0.719, 0.9608], ["O", 0.3523, 0.1786, 0.8947], ["O", 0.4312, 0.8513, 0.4986], ["Sr", 0.9394, 0.8506, 0.7104], ["O", 0.2684, 0.9792, 0.9595], ["Sr", 0.8709, 0.526, 0.5232], ["O", 0.9947, 0.4591, 0.4072], ["O", 0.3167, 0.6746, 0.7985], ["Sr", 0.6873, 0.1043, 0.7387], ["O", 0.6328, 0.6254, 0.3862], ["O", 0.2548, 0.3084, 0.4073], ["O", 0.7132, 0.4875, 0.5711], ["O", 0.9431, 0.8602, 0.7804], ["O", 0.6305, 0.1248, 0.378], ["O", 0.7354, 0.9279, 0.4824], ["Sr", 0.0733, 0.044, 0.7821], ["Sr", 0.9112, 0.8396, 0.5147], ["O", 0.5904, 0.5888, 0.695], ["Sr", 0.9743, 0.8775, 0.9079], ["O", 0.8078, 0.7963, 0.8764], ["O", 0.4748, 0.4661, 0.4118], ["O", 0.2262, 0.1641, 0.4772], ["Sr", 0.1501, 0.0698, 0.5335], ["Sr", 0.8013, 0.4475, 0.442], ["O", 0.6874, 0.5778, 0.4856], ["O", 0.2046, 0.2669, 0.563], ["O", 0.9764, 0.2741, 0.9615], ["O", 0.369, 0.3723, 0.9897], ["Sr", 0.6367, 0.2481, 0.6646], ["Sr", 0.2282, 0.2576, 0.8416], ["Sr", 0.7945, 0.6593, 0.6063], ["O", 0.1286, 0.1346, 0.3783], ["Sr", 0.0185, 0.771, 0.4339], ["Sr", 0.5862, 0.7364, 0.8952], ["O", 0.3172, 0.5334, 0.6609], ["Sr", 0.4562, 0.834, 0.5752], ["O", 0.0605, 0.5397, 0.5712], ["Sr", 0.9397, 0.2474, 0.8602], ["Sr", 0.5255, 0.5042, 0.5269], ["O", 0.0678, 0.0748, 0.8798], ["Sr", 0.2632, 0.5269, 0.4241], ["Sr", 0.1603, 0.1789, 0.9276], ["O", 0.2681, 0.3941, 0.7392], ["Sr", 0.533, 0.1775, 0.8517], ["Sr", 0.5139, 0.5554, 0.6318], ["O", 0.5828, 0.0642, 0.7936], ["O", 0.2527, 0.7723, 0.4119], ["Sr", 0.7512, 0.2415, 0.9417], ["O", 0.4843, 0.3225, 0.6187], ["O", 0.1148, 0.8945, 0.4912], ["O", 0.4816, 0.7957, 0.9586], ["O", 0.0807, 0.0283, 0.7154], ["Sr", 0.7531, 0.9744, 0.6141], ["O", 0.801, 0.2479, 0.4094], ["O", 0.125, 0.1274, 0.9935], ["Sr", 0.3758, 0.401, 0.9183], ["O", 0.5788, 0.0404, 0.5743], ["Sr", 0.2593, 0.7478, 0.9462], ["O", 0.7954, 0.2814, 0.7116], ["O", 0.7918, 0.4648, 0.9594], ["O", 0.9409, 0.3495, 0.4866], ["O", 0.0325, 0.5726, 0.8145], ["Sr", 0.3982, 0.2957, 0.4645], ["Sr", 0.0885, 0.5655, 0.6744], ["O", 0.4229, 0.3373, 0.8213], ["O", 0.7384, 0.1857, 0.8783], ["Sr", 0.2936, 0.9556, 0.4533], ["Sr", 0.6036, 0.7575, 0.4595], ["O", 0.1036, 0.3303, 0.6538], ["O", 0.8812, 0.8831, 0.9844], ["O", 0.3107, 0.4965, 0.4857], ["O", 0.4236, 0.5803, 0.8848], ["O", 0.0359, 0.2436, 0.8037], ["Sr", 0.9487, 0.3747, 0.6098], ["Sr", 0.2405, 0.7024, 0.5133], ["Sr", 0.2767, 0.9634, 0.8672], ["Sr", 0.3946, 0.2108, 0.767], ["Sr", 0.5697, 0.0366, 0.5106], ["Sr", 0.7656, 0.0107, 0.4249], ["O", 0.9031, 0.8425, 0.5797], ["O", 0.7608, 0.9654, 0.6868], ["Sr", 0.047, 0.2332, 0.4391], ["Sr", 0.3819, 0.1596, 0.5846], ["Sr", 0.3868, 0.5913, 0.7241], ["O", 0.1672, 0.7843, 0.8895], ["Sr", 0.1074, 0.7911, 0.6006], ["O", 0.1005, 0.7911, 0.664], ["O", 0.7905, 0.7873, 0.4087], ["O", 0.3782, 0.6214, 0.5678], ["O", 0.6078, 0.7737, 0.6226], ["O", 0.8092, 0.1958, 0.6203]]}, "structure_after_r2scan": {"lattice_angstrom": [[10.88, 0.0, 0.0], [0.0, 10.88, 0.0], [0.0, 0.0, 36.74]], "sites_fractional": [["Si", 0.0201, 0.0221, 0.3691], ["Si", 0.2275, 0.2389, 0.3672], ["Si", 0.0179, 0.5114, 0.3668], ["Si", 0.2253, 0.7336, 0.3689], ["Si", 0.5179, 0.0194, 0.3737], ["Si", 0.7354, 0.2309, 0.3707], ["Si", 0.5217, 0.5186, 0.3746], ["Si", 0.7285, 0.7296, 0.3724], ["Si", 0.1247, 0.3758, 0.3291], ["Si", 0.3772, 0.1259, 0.3355], ["Si", 0.1237, 0.8777, 0.3327], ["Si", 0.3777, 0.6245, 0.3357], ["Si", 0.6261, 0.3784, 0.3359], ["Si", 0.8724, 0.1234, 0.3326], ["Si", 0.6223, 0.8746, 0.3355], ["Si", 0.8685, 0.6231, 0.3343], ["Si", 0.9964, 0.2484, 0.295], ["Si", 0.2531, 0.0019, 0.2966], ["Si", 0.9967, 0.7491, 0.2967], ["Si", 0.2549, 0.5028, 0.2957], ["Si", 0.5009, 0.252, 0.2975], ["Si", 0.7482, 0.9959, 0.2964], ["Si", 0.4988, 0.7508, 0.2971], ["Si", 0.7486, 0.4978, 0.2963], ["Si", 0.125, 0.125, 0.2591], ["Si", 0.375, 0.375, 0.2591], ["Si", 0.125, 0.625, 0.2591], ["Si", 0.375, 0.875, 0.2591], ["Si", 0.625, 0.125, 0.2591], ["Si", 0.875, 0.375, 0.2591], ["Si", 0.625, 0.625, 0.2591], ["Si", 0.875, 0.875, 0.2591], ["Si", 0.0, 0.0, 0.2221], ["Si", 0.25, 0.25, 0.2221], ["Si", 0.0, 0.5, 0.2221], ["Si", 0.25, 0.75, 0.2221], ["Si", 0.5, 0.0, 0.2221], ["Si", 0.75, 0.25, 0.2221], ["Si", 0.5, 0.5, 0.2221], ["Si", 0.75, 0.75, 0.2221], ["Si", 0.125, 0.375, 0.1851], ["Si", 0.375, 0.125, 0.1851], ["Si", 0.125, 0.875, 0.1851], ["Si", 0.375, 0.625, 0.1851], ["Si", 0.625, 0.375, 0.1851], ["Si", 0.875, 0.125, 0.1851], ["Si", 0.625, 0.875, 0.1851], ["Si", 0.875, 0.625, 0.1851], ["Si", 0.0, 0.25, 0.1481], ["Si", 0.25, 0.0, 0.1481], ["Si", 0.0, 0.75, 0.1481], ["Si", 0.25, 0.5, 0.1481], ["Si", 0.5, 0.25, 0.1481], ["Si", 0.75, 0.0, 0.1481], ["Si", 0.5, 0.75, 0.1481], ["Si", 0.75, 0.5, 0.1481], ["Si", 0.125, 0.125, 0.111], ["Si", 0.375, 0.375, 0.111], ["Si", 0.125, 0.625, 0.111], ["Si", 0.375, 0.875, 0.111], ["Si", 0.625, 0.125, 0.111], ["Si", 0.875, 0.375, 0.111], ["Si", 0.625, 0.625, 0.111], ["Si", 0.875, 0.875, 0.111], ["Si", 0.9995, 0.9996, 0.0741], ["Si", 0.2509, 0.2496, 0.074], ["Si", 0.9977, 0.5025, 0.0734], ["Si", 0.2509, 0.749, 0.0731], ["Si", 0.5023, 0.998, 0.0733], ["Si", 0.7487, 0.2511, 0.0731], ["Si", 0.5011, 0.5006, 0.0739], ["Si", 0.7504, 0.7492, 0.0746], ["Si", 0.1229, 0.376, 0.0374], ["Si", 0.3786, 0.1245, 0.0366], ["Si", 0.122, 0.8716, 0.0365], ["Si", 0.3801, 0.6272, 0.0358], ["Si", 0.6268, 0.3797, 0.0355], ["Si", 0.8708, 0.1214, 0.0367], ["Si", 0.629, 0.8716, 0.0366], ["Si", 0.8715, 0.6272, 0.036], ["Si", 0.0165, 0.2285, 0.002], ["Si", 0.2308, 0.0176, 0.0019], ["Si", 0.9748, 0.7704, 0.9986], ["Si", 0.27, 0.4804, 0.0017], ["Si", 0.4809, 0.2731, 1.0], ["Si", 0.7679, 0.977, 0.9985], ["Si", 0.5276, 0.7317, 0.9979], ["Si", 0.7328, 0.5228, 0.997], ["Sr", 0.1406, 0.3218, 0.5145], ["O", 0.1467, 0.3722, 0.8934], ["Sr", 0.6761, 0.9045, 0.8329], ["O", 0.5099, 0.9152, 0.8771], ["Sr", 0.2277, 0.4141, 0.5976], ["O", 0.247, 0.9115, 0.5953], ["O", 0.9609, 0.6358, 0.483], ["Sr", 0.2057, 0.5874, 0.8571], ["O", 0.3758, 0.7899, 0.718], ["O", 0.4745, 0.1727, 0.704], ["O", 0.9783, 0.9872, 0.4104], ["O", 0.6205, 0.717, 0.8017], ["Sr", 0.4266, 0.8499, 0.7813], ["Sr", 0.0173, 0.4864, 0.9412], ["Sr", 0.7789, 0.4884, 0.7109], ["Sr", 0.0496, 0.3989, 0.7688], ["Sr", 0.1167, 0.6959, 0.7721], ["O", 0.7057, 0.0318, 0.9626], ["Sr", 0.5744, 0.7729, 0.6875], ["O", 0.9689, 0.5819, 0.7327], ["O", 0.5319, 0.2642, 0.5114], ["O", 0.5261, 0.2379, 0.9595], ["Sr", 0.4864, 0.5427, 0.8212], ["O", 0.1132, 0.6292, 0.3758], ["O", 0.6277, 0.6257, 0.9842], ["Sr", 0.6139, 0.2587, 0.5758], ["O", 0.4873, 0.9711, 0.4144], ["Sr", 0.4898, 0.021, 0.9365], ["O", 0.2765, 0.0274, 0.8021], ["O", 0.8573, 0.5169, 0.6515], ["O", 0.2268, 0.5273, 0.962], ["Sr", 0.2804, 0.2962, 0.6811], ["Sr", 0.8484, 0.6771, 0.8142], ["Sr", 0.2284, 0.8945, 0.6796], ["Sr", 0.9367, 0.1599, 0.6769], ["O", 0.0274, 0.7147, 0.961], ["O", 0.3548, 0.1592, 0.8924], ["O", 0.406, 0.8849, 0.504], ["Sr", 0.9251, 0.8285, 0.7109], ["O", 0.2726, 0.9776, 0.9613], ["Sr", 0.8601, 0.4986, 0.5248], ["O", 0.9981, 0.4555, 0.4069], ["O", 0.3157, 0.6618, 0.7997], ["Sr", 0.6659, 0.0836, 0.7316], ["O", 0.6255, 0.6256, 0.387], ["O", 0.2511, 0.3006, 0.4063], ["O", 0.7031, 0.4628, 0.5742], ["O", 0.9512, 0.8408, 0.7798], ["O", 0.6259, 0.127, 0.3809], ["O", 0.7203, 0.9222, 0.4828], ["Sr", 0.0684, 0.0313, 0.7777], ["Sr", 0.8857, 0.8238, 0.5152], ["O", 0.57, 0.5402, 0.6907], ["Sr", 0.9682, 0.8594, 0.904], ["O", 0.7964, 0.7704, 0.8727], ["O", 0.4674, 0.4645, 0.4118], ["O", 0.2198, 0.1497, 0.4763], ["Sr", 0.2047, 0.0117, 0.5317], ["Sr", 0.8096, 0.4657, 0.4439], ["O", 0.6694, 0.5809, 0.4878], ["O", 0.2142, 0.2122, 0.5656], ["O", 0.9772, 0.2703, 0.9612], ["O", 0.369, 0.3715, 0.9902], ["Sr", 0.6118, 0.2906, 0.6673], ["Sr", 0.2287, 0.244, 0.841], ["Sr", 0.7603, 0.6448, 0.6081], ["O", 0.1248, 0.1297, 0.3769], ["Sr", 0.0092, 0.7656, 0.4342], ["Sr", 0.5898, 0.7183, 0.9028], ["O", 0.2883, 0.5103, 0.6621], ["Sr", 0.433, 0.8115, 0.5722], ["O", 0.051, 0.5123, 0.5651], ["Sr", 0.9363, 0.2257, 0.8618], ["Sr", 0.5078, 0.4882, 0.523], ["O", 0.0645, 0.0563, 0.8819], ["Sr", 0.2533, 0.5166, 0.4234], ["Sr", 0.163, 0.1651, 0.9274], ["O", 0.2488, 0.3727, 0.7398], ["Sr", 0.5403, 0.1654, 0.8496], ["Sr", 0.4693, 0.5446, 0.6275], ["O", 0.5715, 0.0466, 0.7895], ["O", 0.2519, 0.7624, 0.4117], ["Sr", 0.7462, 0.2456, 0.944], ["O", 0.4473, 0.3129, 0.6199], ["O", 0.1036, 0.8589, 0.4934], ["O", 0.478, 0.792, 0.9605], ["O", 0.0681, 0.01, 0.7101], ["Sr", 0.7182, 0.963, 0.6169], ["O", 0.7991, 0.2558, 0.4098], ["O", 0.1256, 0.1251, 0.9941], ["Sr", 0.3762, 0.3885, 0.9175], ["O", 0.542, 0.0313, 0.5776], ["Sr", 0.2534, 0.7482, 0.9483], ["O", 0.7833, 0.2659, 0.7125], ["O", 0.7937, 0.4673, 0.9608], ["O", 0.938, 0.3362, 0.4857], ["O", 0.0376, 0.5568, 0.8152], ["Sr", 0.4001, 0.2801, 0.4584], ["Sr", 0.0665, 0.5396, 0.6751], ["O", 0.4234, 0.3238, 0.8193], ["O", 0.7292, 0.2102, 0.881], ["Sr", 0.2827, 0.9434, 0.4509], ["Sr", 0.5919, 0.7566, 0.4585], ["O", 0.0795, 0.3115, 0.6496], ["O", 0.8771, 0.8792, 0.9854], ["O", 0.2879, 0.4669, 0.485], ["O", 0.4365, 0.5652, 0.8846], ["O", 0.0337, 0.2249, 0.8055], ["Sr", 0.9072, 0.363, 0.6089], ["Sr", 0.1783, 0.6378, 0.5169], ["Sr", 0.2772, 0.9465, 0.8646], ["Sr", 0.3887, 0.1934, 0.766], ["Sr", 0.5605, 0.04, 0.5126], ["Sr", 0.7606, 0.0096, 0.4263], ["O", 0.8711, 0.8186, 0.5811], ["O", 0.7396, 0.9261, 0.6868], ["Sr", 0.0322, 0.232, 0.435], ["Sr", 0.3543, 0.113, 0.6046], ["Sr", 0.3725, 0.5591, 0.723], ["O", 0.1671, 0.7703, 0.8901], ["Sr", 0.0768, 0.7635, 0.6013], ["O", 0.072, 0.7595, 0.6643], ["O", 0.7821, 0.7848, 0.4102], ["O", 0.3563, 0.5943, 0.5671], ["O", 0.5749, 0.7569, 0.6229], ["O", 0.7688, 0.1883, 0.6242]]}, "definitions": "The barrier for holes is the channel's valence edge less the insulator's, and that for electrons is the insulator's conduction edge less the channel's. By our own rule, the glass's valence edge passes over one filled level for every 20 anions, which in oxides usually puts it 0.2 to 0.7 eV under the highest, and with nitrogen can put it further. Its conduction edge passes over up to as many empty levels that are spread over fewer than ten atoms.", "run_times": ["r²SCAN and HSE06 on the channel's crystal in our DFT code (8 atoms): 26 s on 16 vCPUs (Intel Xeon).", "melt, quench and vibrations of the glass with PET-MAD, 6 runs (100 atoms): 852 to 1,405 s each on 4 vCPUs (AMD EPYC, Intel Xeon).", "r²SCAN relaxation of the glass in our DFT code, 6 runs (100 atoms): 129 to 1,080 s each on 16 vCPUs (AMD EPYC, Intel Xeon).", "levels of the glass in our DFT code, once with HSE06 and twice with dielectric-dependent PBE0, 6 runs (100 atoms): 289 to 394 s each on 16 vCPUs (AMD EPYC, Intel Xeon).", "melt and quench of the insulator on the channel with PET-MAD, 10 runs (214 atoms): 529 to 1,007 s each on 16 vCPUs (Intel Xeon).", "r²SCAN relaxation of the stack in our DFT code, 10 runs (214 atoms): 139 to 491 s each on 16 vCPUs (AMD EPYC, Intel Xeon)."]}